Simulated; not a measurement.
{"formula": "V5O9", "space_group": "P-1", "property": "lattice thermal conductivity", "of": {"temperature_K": 300}, "method": {"name": "the phonons' Boltzmann equation with three-phonon, four-phonon and isotope scattering but none by electrons or spins, and wave-like tunnelling between branches, on forces from r²SCAN+U", "program": "The DFT code, phono3py 4.13 and FourPhonon 1.3, with our own scripts for the force constants", "known_error": "Our test against measurement left out runs that failed such a check."}, "notes": ["Those differ slightly, which adds to the error of any difference between the runs, and can by itself fail a check.", "The forces are those of the ferromagnetic state that was calculated, at 0 K. Heat that the spins carry is left out, and so is their scattering of phonons. That scattering would lower the lattice's part, above all where the spins are disordered. In r²SCAN+U the crystal has no gap, or one of under 0.1 eV. Heat that electrons carry, which is most of a good metal's, is left out, and so is their scattering of phonons. In our test, InAs, InSb and black phosphorus, whose calculated gaps are under 0.1 eV, came within 13% of their measured conductivities. Cu, TiC and θ-TaN came within 15% of the lattice's part in published calculations that have that scattering, but W was 4 times as high. Al was about 2 to 3.5 times as high as published even without it. TiN, HfN, TaC and NbC, which were checked for their high values, were 4 to 9 times as high as published lattice parts.", "An element's sites are numbered in the order in which the structure lists them.", "The supercells' electrons are smeared by 0.2 eV, which weakens any anomaly that comes from the Fermi surface.", "Wavevectors q are in the reciprocal axes of the conventional cell.", "The remaining notes are on the crystal's structure and ground state.", "r²SCAN+U can choose the wrong magnetic order, or give one to a crystal that really has none."], "caution": "Some of these results are doubtful; see the notes after them.", "structure": {"cell": {"a": 5.5, "b": 6.962, "c": 8.405, "alpha": 70.55, "beta": 74.75, "gamma": 71.83}, "sites": [["V", "1a", 0, 0, 0], ["V", "1c", 0, 0.5, 0], ["V", "2i", 0.2659, 0.1832, 0.5754], ["V", "2i", 0.2781, 0.6776, 0.5833], ["V", "2i", 0.3599, 0.6634, 0.1962], ["V", "2i", 0.3594, 0.1449, 0.2125], ["O", "2i", 0.0281, 0.688, 0.756], ["O", "2i", 0.0636, 0.7022, 0.4194], ["O", "2i", 0.0907, 0.696, 0.0789], ["O", "2i", 0.2526, 0.9631, 0.136], ["O", "2i", 0.2873, 0.9961, 0.7942], ["O", "2i", 0.3113, 0.9643, 0.4647], ["O", "2i", 0.3718, 0.3498, 0.9772], ["O", "2i", 0.4087, 0.3488, 0.3269], ["O", "2i", 0.419, 0.3679, 0.633]], "relaxed_in": "r²SCAN+U (U = 1 eV on V)", "starting_structure": "a measured one from the Crystallography Open Database"}, "values": {"conductivity_W_per_m_K": null}, "ground_state": {"method": "r²SCAN+U", "program": "dft", "energy_above_hull_meV_per_atom": 1, "magnetic_order": "ferromagnetic"}, "notes_on_the_results": {"notes": ["The conductivity isn't settled, since the fitted force constants miss the harmonic forces by 6.5%, where the limit is 5%. That is a failure of the fit, which in a magnet or a metal can come of the electrons changing their state as the atoms move.", "The fitted force constants miss the cubic forces by 40.9%, where the limit is 25%. That is a failure of the fit, which in a magnet or a metal can come of the electrons changing their state as the atoms move. The solution itself came to 4.46 W/(m K), as a mean over directions. That and the figures below may be far off, and count as no values. The force constants were fitted to the forces in 138 randomly displaced supercells, without the long-range forces of Born charges, which need a gap.", "By direction, the solution came to 4.33 W/(m K) along a, 4.85 along b and 4.67 along c, and its principal values are 3.67, 4.66 and 5.04. The lowest lies 35° from the normal to b and c.", "The heat capacity is 3.11 MJ/(m³ K). In displacements as large as classical thermal motion's, the cubic forces are 20% of the harmonic ones. The strongest bonds set that figure, which says little of a loosely held atom. Over all the modes, most of which carry little heat, the phonons' widths are on average 2.7% of their frequencies. Four-phonon collisions make 3% of the scattering of those that carry the heat.", "Half of the heat is carried by phonons below 87 cm⁻¹, and nine tenths below 225, in a spectrum that reaches 710. Half is carried by free paths of over 29 nm, in modes that hold 0.44% of the heat capacity. Half is carried by phonons that are faster than 4.0 km/s, and half by those that live longer than 6.0 ps. These medians follow whichever modes still carry the heat, so more scattering can raise them.", "By frequency, in steps of 50 cm⁻¹ from zero, the shares of the heat are 20, 45, 16, 7, 5 and 3%, with 5% above 300. By branch, counted from the lowest at each wavevector, the first 6 carry 21, 28, 24, 3, 3 and 2%, and the other 78 together 19%.", "These are the 8 modes with the largest shares of the heat on this mesh of 175 wavevectors, each with its number of equivalent wavevectors, its frequency, speed and lifetime, and their joint share: branch 3 at q = (0, 0, 1/5), ×2, 69 cm⁻¹, 7.8 km/s, 10 ps, 4.7%; branch 2 at q = (0, 0, 1/5), ×2, 43 cm⁻¹, 4.8 km/s, 21 ps, 3.7%; branch 3 at q = (0, 1/5, 0), ×2, 87 cm⁻¹, 7.8 km/s, 6.4 ps, 3.4%; branch 3 at q = (1/7, 1/5, 0), ×2, 94 cm⁻¹, 7.2 km/s, 7.9 ps, 3.3%; branch 3 at q = (0, 1/5, 1/5), ×2, 93 cm⁻¹, 7.7 km/s, 6.7 ps, 3.2%; branch 3 at q = (1/7, 1/5, 1/5), ×2, 101 cm⁻¹, 7.5 km/s, 6.6 ps, 3.1%; branch 2 at q = (1/7, 0, 0), ×2, 41 cm⁻¹, 4.7 km/s, 17 ps, 3.0%; branch 1 at q = (1/7, 0, 0), ×2, 36 cm⁻¹, 3.8 km/s, 23 ps, 2.6%. The modes nearest Γ also stand for the longer waves that the mesh misses, so their shares, and those of the lowest frequencies, depend on the mesh.", "It would be 3% higher without four-phonon scattering, the same with one isotope of each element, and the same by relaxation times. Tunnelling between modes gives 18% of it, or 0.80 W/(m K), which is left out of the shares of the heat above. Our own correction for the longest sound waves, which phono3py's mesh samples poorly, gives 17% of the conductivity. In grains of 100 nm, whose walls scatter every phonon, it is 3.52 W/(m K), or 79% as much. That includes 0.80 W/(m K) of tunnelling, which was calculated again with the walls' scattering added to the modes' widths. Of the heat in those grains, tunnelling aside, half is carried below 94 cm⁻¹ and nine tenths below 253, and the lowest three branches carry 65%. With tunnelling, the conductivity within such a grain is 3.41 W/(m K) along a, 3.87 along b and 3.58 along c. Tunnelling isn't calculated again for the mean values without four-phonon scattering and with one isotope of each element, but is held at 0.80 W/(m K).", "By the fitted force constants, the lowest optical mode at Γ is 119 cm⁻¹, with 83% of its kinetic energy on V (32% on V2 and 31% on V5) and 17% on O; and the lowest mode of the waves that double the cell, at q = (0, 0, 1/2), is 67 cm⁻¹, moving the atoms mostly along b, with 65% of its kinetic energy on V (22% on V3 and 19% on V4) and 35% on O. A mode can be low because its atoms are heavy, so these shares needn't show which atom is held most loosely.", "A separate calculation of its harmonic spectrum, by frozen waves, found no imaginary mode at its own wavevectors.", "The remaining notes are on the crystal's structure and ground state.", "The crystal comes out as a metal with its U, which suits insulators: a U favours moments, and an order of charges or orbitals that would open a gap can be missed."]}, "run_times": {"this_property": ["Drawing of randomly displaced supercells: 5 s on 4 vCPUs (AMD EPYC).", "r²SCAN+U single point, 84 runs (spin-polarised): from 2.7 min (84 atoms, 24 k-points) to 50 min (140 atoms, 24 k-points) on 16 vCPUs, summing to 17 h.", "r²SCAN+U single point, 60 runs (spin-polarised): from 9 s (84 atoms, 3×3×3 k-mesh) to 69 s (140 atoms, 40 k-points) on one H100 GPU, summing to 20 min.", "r²SCAN+U single point (140 atoms, 40 k-points, spin-polarised): 9.6 min on 32 vCPUs (AMD EPYC).", "r²SCAN+U single point, with its SCF unconverged (84 atoms, 30 k-points, spin-polarised): 38 min on 16 vCPUs (AMD EPYC).", "r²SCAN+U single point (84 atoms, 30 k-points, spin-polarised): 61 min on 32 vCPUs (Intel Xeon).", "phono3py and FourPhonon, phonon Boltzmann transport with three-phonon scattering and randomly sampled four-phonon processes, after a fit of force constants to given forces (28 atoms, 175 three-phonon q-points): 26 min on 32 vCPUs (AMD EPYC).", "Together these used 329 vCPU-hours and 20 min of an H100."]}}